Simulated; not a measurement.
{"formula": "YMo2SbO9", "space_group": "C2/c", "property": "Mössbauer parameters", "of": {"nucleus": "121Sb"}, "method": {"name": "r²SCAN", "program": "dft", "known_error": "In our tests its isomer shifts missed 16 measured ones by 0.5 mm/s on average, and its quadrupole couplings missed 83 measured ones of various elements, three of them Sb's, by 10% in the median."}, "notes": ["The parameters are for atoms at rest. Velocities are for the γ ray of 37.13 keV. The coupling is eQVzz, for the ground level's tabulated quadrupole moment Q of −543 mb (Stone, IAEA, INDC(NDS)-0833, 2021).", "The isomer shift is against InSb, from the density at the nucleus by a straight line that is fitted to the measured shifts of 16 sites. In our tests that line put InSb itself at +0.47 mm/s, and not at zero. How well it ranks similar crystals hasn't been tested.", "Spin–orbit coupling is left out, which can move the gradients at and beside Sb. In our tests it moved some heavy elements' by next to nothing, and Bi's in Bi₂Se₃ by over half.", "The remaining notes are on the crystal's structure and ground state.", "In a wide-gap oxide of Ti, V, Nb, Ta, Mo or W, the gap in r²SCAN is typically 0 to 15% below the measured edge of absorption, by our tests."], "structure": {"cell": {"a": 12.914, "b": 14.119, "c": 10.712, "beta": 123.86}, "sites": [["Y", "4e", 0, 0.1258, 0.25], ["Y", "4e", 0, 0.6714, 0.25], ["Mo", "8f", 0.1533, 0.1067, 0.0267], ["Mo", "8f", 0.2464, 0.1879, 0.6957], ["Sb", "8f", 0.135, 0.4822, 0.5343], ["O", "8f", 0.0182, 0.4416, 0.6011], ["O", "8f", 0.0806, 0.0147, 0.899], ["O", "8f", 0.0831, 0.2141, 0.9341], ["O", "8f", 0.1176, 0.263, 0.2729], ["O", "8f", 0.1343, 0.0883, 0.176], ["O", "8f", 0.1402, 0.1648, 0.5046], ["O", "8f", 0.1791, 0.269, 0.7549], ["O", "8f", 0.1876, 0.4085, 0.9231], ["O", "8f", 0.2133, 0.4232, 0.2013]], "relaxed_in": "r²SCAN", "starting_structure": "a calculated one from the Materials Project"}, "values": {"sites": {"Sb": {"isomer_shift_mm_per_s": -3.77, "quadrupole_coupling_mm_per_s": 17.49, "Vzz_1e21_V_per_m2": -39.9, "asymmetry": 0.05, "Vzz_axis": "at 38° to its shortest bond (to O)"}}}, "ground_state": {"method": "r²SCAN", "program": "dft", "energy_above_hull_meV_per_atom": 0, "magnetic_order": "none"}, "notes_on_the_results": {"notes": ["By Löwdin's projections, Sb's valence shell holds 1.68 s and 1.83 p electrons, of which the p orbital along the axis of Vzz holds 0.84 electrons, and the two across it 0.49 each on average. These counts move charge from anions to cations, so they compare only between sites with like neighbours, and to about 0.03 electron. In our tests such counts followed large changes of a gradient, but not always those of about 10%. In a few test crystals an s electron was worth about −19 mm/s of shift, and a p electron +1."]}, "run_times": {"this_property": ["r²SCAN single point with electric field gradients (52 atoms, 48 k-points): 31 s on 16 vCPUs (AMD EPYC).", "r²SCAN single point (52 atoms, 48 k-points): 54 s on 16 vCPUs (AMD EPYC).", "Together these used 23 vCPU-minutes."]}}